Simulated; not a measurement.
{"formula": "InTeS", "space_group": "P2_1/c", "property": "phonon spectrum", "method": {"name": "harmonic phonons by finite displacements in r²SCAN+rVV10", "program": "Our DFT code for the forces and phonopy 4.13 for the interpolation, with our own scripts for the force constants and sums", "known_error": "In our tests of r²SCAN, 11 of 136 crystals with a measured structure had an imaginary mode, and in 7 crystals whose lowest mode was at 20i to 73i cm⁻¹, VASP's lay within 9 cm⁻¹ of it."}, "notes": ["The force constants are from frozen waves at 8 distinct wavevectors, on a superlattice that is at least 11 Å across. The softest waves were calculated again with more k-points.", "The band gap in r²SCAN+rVV10 is too small for Born charges, so the LO–TO splitting is left out near Γ, and the top of each band of modes may be too low. So may the highest frequency, and any gap between the bands may be too wide or not be real.", "The zone's boundary is listed only where a wave doubles the cell.", "The dispersion's lines are in the reciprocal axes of the conventional cell, and run from Γ up to the wave that doubles the primitive cell. A point with * is interpolated, which is least sure for the lowest branches, and can make a real mode imaginary. Without the LO–TO splitting, its longitudinal modes may be too low at ζ = 0, and any interpolated point is less sure.", "A negative frequency is an imaginary one.", "Wavevectors q are in the reciprocal axes of the conventional cell.", "The values leave out spin–orbit coupling."], "caution": "Some of these results are doubtful; see the notes after them.", "values": {"has_imaginary_modes": true, "most_imaginary_frequency_cm-1": -22, "most_imaginary_at": "q = (1/2, 0, 0)", "highest_frequency_cm-1": 326, "optical_frequencies_at_gamma_cm-1": [-15, 41, 43, 44, 50, 55, 69, 72, 73, 74, 80, 82, 89, 99, 106, 142, 149, 158, 172, 180, 186, 189, 238, 239, 245, 246, 248, 251, 268, 277, 303, 304, 322], "frequencies_at_zone_boundary_cm-1": {"q = (1/2, 0, 0)": [-22, 21, 30, 30, 33, 42, 50, 56, 59, 63, 71, 74, 75, 75, 81, 82, 104, 107, 142, 151, 161, 174, 179, 182, 192, 237, 242, 242, 246, 246, 264, 275, 280, 298, 304, 318], "q = (0, 1/2, 0)": [23, 23, 38, 38, 52, 52, 53, 53, 62, 62, 65, 65, 72, 72, 81, 81, 121, 121, 148, 148, 178, 178, 182, 182, 217, 217, 243, 243, 246, 246, 269, 269, 283, 283, 326, 326], "q = (1/2, 1/2, 1/2)": [32, 32, 40, 40, 44, 44, 52, 52, 63, 63, 70, 70, 84, 84, 100, 100, 111, 111, 146, 146, 172, 172, 184, 184, 225, 225, 235, 235, 247, 247, 259, 259, 296, 296, 320, 320], "q = (0, 1/2, 1/2)": [33, 33, 41, 41, 42, 42, 59, 59, 66, 66, 66, 66, 72, 72, 102, 102, 106, 106, 146, 146, 179, 179, 181, 181, 224, 224, 235, 235, 243, 243, 256, 256, 304, 304, 323, 323], "q = (1/2, 1/2, 0)": [34, 34, 38, 38, 46, 46, 51, 51, 59, 59, 67, 67, 71, 71, 92, 92, 123, 123, 148, 148, 171, 171, 186, 186, 217, 217, 243, 243, 252, 252, 266, 266, 283, 283, 321, 321], "q = (0, 0, 1/2)": [35, 35, 41, 41, 45, 45, 52, 52, 59, 59, 70, 70, 77, 77, 87, 87, 99, 99, 147, 147, 169, 169, 182, 182, 205, 205, 242, 242, 244, 244, 272, 272, 302, 302, 316, 316], "q = (1/2, 0, 1/2)": [36, 36, 40, 40, 54, 54, 58, 58, 58, 58, 66, 66, 73, 73, 88, 88, 102, 102, 147, 147, 171, 171, 179, 179, 203, 203, 242, 242, 251, 251, 270, 270, 290, 290, 313, 313]}, "dispersion_cm-1": {"(ζ, 0, 0)": {"ζ = 0": [-15, 0, 0, 0, 41, 43, 44, 50, 55, 69, 72, 73, 74, 80, 82, 89, 99, 106, 142, 149, 158, 172, 180, 186, 189, 238, 239, 245, 246, 248, 251, 268, 277, 303, 304, 322], "ζ = 1/4*": [-19, 12, 19, 36, 36, 44, 47, 51, 55, 67, 71, 71, 75, 77, 80, 87, 102, 107, 142, 150, 159, 174, 181, 181, 191, 237, 241, 244, 245, 247, 260, 273, 276, 301, 303, 320], "ζ = 1/2": [-22, 21, 30, 30, 33, 42, 50, 56, 59, 63, 71, 74, 75, 75, 81, 82, 104, 107, 142, 151, 161, 174, 179, 182, 192, 237, 242, 242, 246, 246, 264, 275, 280, 298, 304, 318]}, "(0, ζ, 0)": {"ζ = 0": [-15, 0, 0, 0, 41, 43, 44, 50, 55, 69, 72, 73, 74, 80, 82, 89, 99, 106, 142, 149, 158, 172, 180, 186, 189, 238, 239, 245, 246, 248, 251, 268, 277, 303, 304, 322], "ζ = 5/24*": [-15, 21, 27, 27, 36, 47, 48, 54, 58, 59, 64, 74, 74, 78, 82, 88, 110, 111, 144, 150, 173, 173, 181, 184, 207, 230, 230, 244, 245, 248, 249, 262, 292, 293, 316, 323], "ζ = 1/4*": [-15, 25, 32, 33, 35, 49, 49, 53, 59, 60, 62, 73, 74, 76, 81, 89, 113, 113, 145, 150, 174, 175, 182, 183, 215, 227, 227, 244, 245, 248, 248, 263, 291, 294, 318, 324], "ζ = 1/2": [23, 23, 38, 38, 52, 52, 53, 53, 62, 62, 65, 65, 72, 72, 81, 81, 121, 121, 148, 148, 178, 178, 182, 182, 217, 217, 243, 243, 246, 246, 269, 269, 283, 283, 326, 326]}, "(0, 0, ζ)": {"ζ = 0": [-15, 0, 0, 0, 41, 43, 44, 50, 55, 69, 72, 73, 74, 80, 82, 89, 99, 106, 142, 149, 158, 172, 180, 186, 189, 238, 239, 245, 246, 248, 251, 268, 277, 303, 304, 322], "ζ = 1/4*": [18, 25, 26, 31, 45, 45, 49, 51, 52, 66, 67, 72, 77, 83, 84, 91, 93, 104, 144, 149, 163, 171, 179, 185, 194, 223, 243, 243, 244, 246, 260, 277, 281, 306, 307, 322], "ζ = 1/2": [35, 35, 41, 41, 45, 45, 52, 52, 59, 59, 70, 70, 77, 77, 87, 87, 99, 99, 147, 147, 169, 169, 182, 182, 205, 205, 242, 242, 244, 244, 272, 272, 302, 302, 316, 316]}}, "density_of_states": {"bin_width_cm-1": 20, "percent_of_modes": [1, 10, 14, 14, 6, 5, 0, 6, 7, 5, 3, 4, 11, 4, 5, 3, 3], "percent_imaginary": 0.3}, "mean_frequency_cm-1": null, "zero_point_energy_meV_per_atom": null, "vibrational_entropy_J_per_K_mol_atoms": null, "isochoric_heat_capacity_J_per_K_mol_atoms": null}, "structure": {"cell": {"a": 7.084, "b": 5.665, "c": 8.256, "beta": 90.53}, "sites": [["In", "4e", 0.1486, 0.1935, 0.3741], ["Te", "4e", 0.4785, 0.684, 0.6165], ["S", "4e", 0.0533, 0.7498, 0.8772]], "relaxed_in": "r²SCAN+rVV10", "starting_structure": "a calculated one from the Alexandria database"}, "ground_state": {"method": "r²SCAN+rVV10", "program": "our DFT code", "energy_above_hull_meV_per_atom": 58, "magnetic_order": "none"}, "notes_on_the_results": {"notes": ["With so small a gap the electrons are smeared by 0.15 eV, as a metal's are, which can put some of them across it.", "There are imaginary modes at 2 of the 8 wavevectors that were calculated. The lowest calculated mode is 22i cm⁻¹ at q = (1/2, 0, 0). It has 94% of its kinetic energy on Te, and moves the atoms mostly along b. Te moves furthest. So the crystal would probably distort at 0 K, unless zero-point motion prevents it. Heat can make such a structure stable, which harmonic phonons can't show.", "The sums over the modes don't count as values, since they need every mode to be real. With every imaginary mode, which is 0.3% of all, taken as a real one of the same size, the sums over the zone give a mean frequency of 147 cm⁻¹, a zero-point energy of 27.3 meV per atom, and at 298 K an entropy of 40.8 and a heat capacity of 23.6 J/(K·mol of atoms). The lowest gap in the spectrum runs from 123 to 142 cm⁻¹.", "The remaining notes are on the crystal's structure and ground state.", "In r²SCAN+rVV10, a gap as narrow as this crystal's is often half the real one, or less."]}, "run_times": {"this_property": ["Our DFT code, r²SCAN+rVV10 single point, 119 runs: from 12 s (12 atoms, 192 k-points) to 2.5 min (24 atoms, 240 k-points) on 16 vCPUs (AMD EPYC), summing to 2.2 h.", "phonopy, phonon spectrum and thermal properties from given force constants (12 atoms): 2 s on 4 vCPUs (AMD EPYC).", "phonopy, phonon density of states from given force constants (12 atoms): 2 s on 4 vCPUs (AMD EPYC).", "phonopy, phonon dispersion from given force constants (12 atoms): 2 s on 4 vCPUs (AMD EPYC).", "Together these used 36 vCPU-hours."]}}